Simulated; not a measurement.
{"step": "cyclo[CCHCCHCH]* → CHCCHCHC*", "face": "ε-TaN(10-11)", "about": "Part of a network of reactions for the thermal atomic layer deposition of TaN on itself. The slab was cut from the crystal at rev-vdW-DF2's lattice (a = 5.210, c = 2.913 Å), and is 9.2 Å thick, with its lowest 58% of atoms held and N outermost. In rev-vdW-DF2 it had the lowest surface energy of 12 endings with the film's own formula, of 4 low-index faces that aren't polar, each in its smallest cell. In rev-vdW-DF2's tests of this slab with Cl, CO and an adatom, a finer k-mesh than the energies' moved an energy of adsorption by up to 0.02 eV (0.7%), a wider cell (where the site was the same) by 0.006 eV (0.3%), and more held layers by 0.03 eV (1.1%), where the percentages are of those energies' mean size. Vibrations are taken on a rigid slab, so by the reduced mass the stretch of a bond to one of its N, other than H's, can be a quarter or more too low. The film is taken to be this form of the crystal, though it may grow in another, or be amorphous.", "method": "Plane-wave PAW DFT in our DFT code. rev-vdW-DF2 made the structures and vibrations, from starts that learned potentials proposed, and r²SCAN+rVV10, optB88-vdW and RPBE are single points on those structures. optB88-vdW is close kin to rev-vdW-DF2, so their agreement shows little, and RPBE has no dispersion, so it binds large fragments too weakly. A star marks what is adsorbed. Each fragment is alone in its cell on a clean face, where a film that grows is crowded and rough. Energies are electronic, with no zero-point energy unless they say so. The slab is Ta48N48, with its lowest 56 atoms held, in a cell of 1.12 nm² by 25 Å, with a dipole correction. Its k-mesh is 2×2 shifted for structures and 3×3 shifted for energies, which are extrapolated from a Gaussian smearing of 0.2 eV. Each energy had a search for lower electronic states. rev-vdW-DF2's also tested for a magnet, and the other methods have spin only where it found one. Wavenumbers are with the slab held still, so by the reduced mass the stretch of a bond to one of its atoms is too low, by up to about half where that atom is much the lighter. Reactants and products are each at their lowest found, and apart, from runs that aren't among those timed here. Atoms count as bonded within 1.22 times the sum of their covalent radii plus 0.1 Å, and hollows of different stacking aren't told apart.", "search": "The learned potential PET-MAD began 18 scans and 40 guesses with the bonds half made, and refined the lowest, which it also tried at 24 other places. Another learned potential climbed from 32 copies of the lowest tops. DFT tried 3 of the lowest paths, and a lower one may exist. Moves between sites and conformers are taken to be faster than the step. One calculator jumped between all these structures, which is the likely cause of any warning on its trajectory's energy.", "known_errors": ["Against 15 barriers of small molecules on Ru, Rh, Ir and NiAl, derived from measurements (three are those of functionals that match molecular beams, one of them RPBE), the mean absolute error was 0.41 eV (46% of the mean size) in rev-vdW-DF2, 0.50 (55%) in r²SCAN+rVV10, 0.35 (39%) in optB88-vdW and 0.16 (18%) in RPBE. On average rev-vdW-DF2 put the 7 from the gas 0.56 eV (77%) too low, the 5 splittings on the surface 0.29 eV (31%) too low and the 3 recombinations 0.28 eV (22%) too high. In rev-vdW-DF2, 29 differences between them of over 0.2 eV (0.87 on average) were 58% off, and 86% had the right sign. So rev-vdW-DF2 missed our pass mark (0.2 eV and 25%, with differences under 50% off and 85% right in sign). RPBE met it. Trends between faces are barely tested. No measured case had a halogen, a precursor or a large ligand, or was on Mo or a silicide.", "A random 162 steps were searched again on PET-MAD alone, about three times as hard and from another seed. In rev-vdW-DF2 its top was over 0.1 eV lower (about 14% of a typical barrier) in 24, and that much higher in 11. Only 10 of the lower ones were converged saddles that lead to the products, and those were at most 0.5 eV lower.", "As a test of the program alone, VASP made r²SCAN+rVV10 single points on the same structures for 1099 steps of smaller fragments without spin. Its barriers differed from our DFT code's by a mean 0.004 eV (0.6% of their mean size), and by at most 0.03."], "outcome": "The top is a saddle that was converged on DFT's forces, with a negative curvature along its mode. DFT relaxations from its two sides gave the structures before and after it. Those could stop at 0.05 eV/Å, so either may be a shelf and no true minimum.", "top_above_the_reactants_eV": {"rev-vdW-DF2": 1.17, "r²SCAN+rVV10": 1.26, "optB88-vdW": 1.1, "RPBE": 1.12, "range": "0.16 eV, 14% of their mean size (0.16 eV without RPBE)"}, "reaction_energy_eV": {"rev-vdW-DF2": -0.22, "r²SCAN+rVV10": -0.28, "optB88-vdW": -0.3, "RPBE": -0.4, "range": "0.18 eV, 60% of their mean size (0.08 eV without RPBE)", "signs": "agree"}, "rates": {"about": "By transition-state theory, at kT/h over the highest in free energy of the top and the two sides, with no tunnelling, diffusion or count of equivalent paths. Where two fragments meet, a constant is per site, and is to be multiplied by both coverages. The adsorbate's atoms vibrate harmonically on a rigid slab, with imaginary modes and those under 50 cm⁻¹ raised to that, which understates the entropy of what is loosely bound.", "°C": [200, 300, 400], "forward": {"rev-vdW-DF2_zero_point_change_to_the_top_eV": -0.08, "rev-vdW-DF2_prefactor_over_the_top_at_300_°C_per_s": "2.2e+13", "log10_rate_constant_per_s": {"rev-vdW-DF2": [1.7, 3.8, 5.3], "r²SCAN+rVV10": [0.8, 3.0, 4.6], "optB88-vdW": [2.4, 4.4, 5.8], "RPBE": [2.1, 4.2, 5.6], "range": [1.6, 1.4, 1.2], "range_without_RPBE": [1.6, 1.4, 1.2]}}, "backward": {"rev-vdW-DF2_zero_point_change_to_the_top_eV": 0.0, "rev-vdW-DF2_prefactor_over_the_top_at_300_°C_per_s": "8.7e+12", "log10_rate_constant_per_s": {"rev-vdW-DF2": [-1.8, 0.8, 2.6], "r²SCAN+rVV10": [-3.4, -0.5, 1.5], "optB88-vdW": [-2.0, 0.7, 2.5], "RPBE": [-3.3, -0.4, 1.6], "range": [1.6, 1.3, 1.1], "range_without_RPBE": [1.6, 1.3, 1.1]}}}, "in_rev-vdW-DF2": {"apart": {"cyclo[CCHCCHCH]*": "C to 3 Ta; C to 2 Ta; C to 1 Ta (×3)", "CHCCHCHC*": "C to 2 Ta; C to 1 Ta (×2); C to 3 Ta (×2)"}, "along_the_path": {"before": {"eV_against_the_top_on_the_structures_mesh": -1.16, "parting_C2–C4_Å": 1.54, "bonded": "C to 1 Ta (×3); C to 2 Ta; C to 3 Ta"}, "top": {"eV_against_the_top_on_the_structures_mesh": 0.0, "parting_C2–C4_Å": 2.26, "bonded": "C to 2 Ta (×2); C to 3 Ta; C to 1 Ta (×2)"}, "after": {"eV_against_the_top_on_the_structures_mesh": -0.36, "parting_C2–C4_Å": 3.58, "bonded": "C to 2 Ta (×2); C to 1 Ta (×2)"}}, "at_the_top": {"bonds_to_the_slab_Å": {"C1–Ta(s)": [2.16, 2.49], "C2–Ta(s)": [2.24, 2.42, 2.75], "C4–Ta(s)": [2.11, 2.63], "C5–Ta(s)": [2.58], "C7–Ta(s)": [2.54]}, "own_bonds_Å": {"C1–C2": 1.42, "C2–H3": 1.1, "C4–C5": 1.38, "C5–H6": 1.1, "C1–C7": 1.41, "C5–C7": 1.45, "C7–H8": 1.09}, "bader_charge_e": -1.6, "bader_charges_e": {"C1": -0.5, "C2": -0.61, "H3": 0.1, "C4": -0.55, "C5": -0.12, "H6": 0.07, "C7": -0.07, "H8": 0.07}, "work_function_eV": {"clean": 4.28, "with_it": 4.16}, "d_band_centre_of_the_bonded_atoms_when_clean_eV": 0.9, "largest_move_of_a_slab_atom_Å": 0.3, "wavenumbers_cm-1": "264i 167 188 262 284 339 382 434 518 609 743 786 808 883 974 1022 1039 1171 1266 1326 1430 2965 3009 3109", "structure_Å": "C1 0.00 0.00 1.10; C2 1.08 -0.84 0.70; H3 1.69 -1.30 1.49; C4 -0.03 -2.76 1.16; C5 -0.99 -2.07 1.85; H6 -1.82 -2.61 2.33; C7 -1.02 -0.62 1.85; H8 -1.84 -0.08 2.31; Ta(s) -1.31 -1.27 -0.59; Ta(s) 0.78 1.26 -0.47; Ta(s) 2.13 -1.30 -1.23; Ta(s) 0.80 -3.84 -0.45"}}, "run_times": ["a search for a fragment's poses with the learned potential PET-MAD (104 atoms): 592 s on 16 vCPUs (AMD EPYC).", "a search for a step's saddles with the learned potential PET-MAD (104 atoms): 456 s on 16 vCPUs (AMD EPYC).", "rev-vdW-DF2 search for a saddle and its ends in our DFT code, with the learned potential PET-MAD choosing the steps, 2 runs (104 atoms): 750 to 1,923 s each on 16 vCPUs (AMD EPYC, Intel Xeon).", "rev-vdW-DF2 relaxation of a slab in our DFT code (96 atoms): 72 s on 16 vCPUs (AMD EPYC).", "rev-vdW-DF2 single point on a slab in our DFT code, with a search for lower electronic states, 3 runs (96 to 104 atoms): 51 to 1,108 s each on 16 vCPUs (Intel Xeon).", "r²SCAN+rVV10 single point on a slab in our DFT code, with a search for lower electronic states, 2 runs (96 to 104 atoms): 514 to 525 s each on 16 vCPUs (Intel Xeon).", "optB88-vdW single point on a slab in our DFT code, with a search for lower electronic states, 2 runs (96 to 104 atoms): 78 to 109 s each on 16 vCPUs (AMD EPYC).", "RPBE single point on a slab in our DFT code, with a search for lower electronic states, 2 runs (96 to 104 atoms): 86 to 153 s each on 16 vCPUs (AMD EPYC, Intel Xeon).", "searches for saddles and their ends with a learned potential, and not DFT (104 atoms): 17 s on one shared H100.", "rev-vdW-DF2 force constants of an adsorbate by finite differences in our DFT code, 2 runs (104 atoms): 627 to 1,046 s each on 16 vCPUs (AMD EPYC, Intel Xeon)."]}